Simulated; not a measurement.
{"material": "amorphous SiO₂/largely crystalline HfO₂ with an oxide layer of Ge", "family": "dipole layers between amorphous silica and largely crystalline hafnia", "design": {"dopant": "Ge", "codopant": null, "share": 50}, "added_cations_1e14_per_cm2": {"Ge": 7.26}, "method": "Learned potentials made this structure. NEP89 quenched the two films, and PET-MAD relaxed them, and then, with every mass set to 25 u, melted the middle of the stack at 5000 K, held it at 3200 K for 4.5 ps, cooled it to 1400 K in 9 ps and then to 100 K, and relaxed it. r²SCAN at 500 eV (PAW, Γ point, dipole correction) then relaxed it for up to 12 steps, towards 0.12 eV/Å. Atoms tagged 0 stayed where the potentials put them, and those tagged 2 moved as one body. The undoped stacks' and crystalline oxides' values were calculated beforehand in the DFT code, with the same PAW files. A threshold shift is the vacuum step of a blank, which is the same stack with a layer of HfO₂, less this stack's.", "check_against_measurements": "This method missed its check: for six elements, differences between mean shifts were 0.32 V off, where 0.25 was allowed and predicting no change gives 0.44. That supports a large change's direction, and not its size. The other quantities are unchecked. No measured shift was compared for Ge.", "limits": "There is no silicon channel, gate metal or fixed charge, and the layer was put at the interface by hand. The potentials have no explicit long-range electrostatics. PET-MAD's energies favour large dipoles more than r²SCAN's do, so it probably exaggerates differences between layers. The slab's free faces can set its gap. The melt's height is fixed by an assumed volume for each oxide, which the added thickness mostly repeats.", "note": "This is one small glass. Its step scatters from glass to glass by 0.6 to 1.2 V, depending on the layer, so only the mean of many is a prediction. A state's shares are as the DFT code divides it among the atoms, and another division would give other shares.", "zero_of_the_shifts": "The blank only adds HfO₂ to HfO₂, which should shift nothing, yet its vacuum step lies 0.26 ± 0.05 V from that of the stack with no layer, for an unknown cause. So the zero of these shifts is unsure by about that much, and those from the blank were mostly more negative than the measured ones.", "threshold_shift_of_all_cells_V": {"mean": 0.011, "standard_error": 0.078, "cells": 122, "mean_from_the_stack_with_no_layer": 0.277}, "r2SCAN": {"vacuum_step_hafnia_less_silica_eV": -1.121, "slab_gap_eV": 3.765, "highest_filled_state_shares": {"Si": 0.0, "O": 0.96, "Hf": 0.03, "Ge": 0.02}, "lowest_empty_state_shares": {"Si": 0.05, "O": 0.59, "Hf": 0.07, "Ge": 0.29}, "threshold_shift_V": -0.745, "largest_force_left_eV_per_angstrom": 0.081, "dopants": {"Ge": {"effective_coordination_number": 4.02, "oxygen_bond_angstrom": 1.762, "share_of_its_oxygens_on_Si": 0.38, "share_of_its_oxygens_on_Hf": 0.55}}, "Si_O_Si_bridges": 41, "oxygens_on_one_Si": 14, "O_O_bonds": 0}, "structure_from_the_learned_potentials": {"cell_angstrom": [10.5, 10.5, 29.0], "elements": "Si O O O O Si O Si O O O O O O O O Si O O O O Si Si O Si Si Si Si O O O O O O O O O Si O O O Si Si O O O Si O Si Si Si Si O O Si O O O O O O O Si Si O O Si Si O Si O O O O O O O Hf O O O O O O Hf Hf Hf Hf Hf Hf Hf O O Hf Hf Hf Hf Hf Hf Hf Hf Hf Hf O O O O O Hf O O O Hf O O Hf O O O O O O O O O O O O O Hf O O Hf O O O O O Hf O O O O O O O O Ge O Ge Ge O Ge O O O O O O O Ge O O Ge O Ge O Ge", "tags": "000001100110010111111111100010001000000110111110011101001001010011111110221112121112121112222121111112212212211121221112221222122211222211122112111111111111111111111111", "positions_angstrom": [[9.438, 1.567, 7.34], [3.667, 6.087, 7.499], [10.252, 8.343, 5.72], [7.912, 2.169, 7.493], [0.241, 3.894, 8.621], [2.244, 1.025, 14.609], [6.75, 5.395, 11.443], [0.986, 3.529, 7.248], [6.335, 0.138, 7.254], [5.259, 7.704, 11.777], [5.225, 0.718, 11.702], [3.45, 8.221, 9.023], [4.907, 9.695, 5.363], [1.354, 2.286, 10.761], [9.073, 8.654, 8.219], [1.299, 1.512, 13.364], [0.426, 5.458, 12.295], [5.919, 1.611, 9.172], [0.17, 8.212, 10.262], [5.636, 9.455, 13.767], [3.765, 0.789, 14.019], [5.432, 6.27, 11.025], [8.694, 4.032, 14.736], [9.473, 8.951, 12.802], [10.08, 4.916, 9.669], [6.342, 1.71, 7.61], [2.511, 9.424, 8.433], [1.383, 8.343, 5.923], [8.262, 10.133, 15.453], [2.467, 2.821, 7.37], [5.47, 8.047, 7.303], [5.261, 2.635, 6.794], [8.776, 2.429, 15.2], [9.355, 0.16, 6.559], [1.267, 4.969, 6.574], [10.402, 2.577, 6.484], [9.43, 6.233, 8.96], [3.481, 10.419, 5.774], [10.253, 1.352, 8.734], [10.284, 0.356, 11.101], [5.446, 6.517, 9.43], [2.72, 5.62, 6.253], [4.125, 3.917, 11.988], [0.731, 5.434, 10.701], [1.858, 10.426, 9.532], [4.436, 2.987, 10.713], [1.373, 2.748, 12.329], [7.583, 8.795, 5.974], [6.082, 9.27, 6.439], [5.677, 1.952, 10.713], [5.22, 0.472, 13.321], [9.284, 7.736, 9.544], [2.229, 6.995, 5.489], [7.008, 2.685, 11.257], [9.071, 9.065, 6.63], [2.196, 9.582, 5.204], [1.408, 10.281, 15.273], [1.453, 8.596, 7.529], [3.56, 4.339, 5.586], [8.207, 7.778, 10.838], [3.37, 10.364, 7.415], [1.617, 6.188, 13.113], [4.518, 7.212, 8.312], [3.714, 2.834, 6.273], [3.342, 8.187, 14.308], [9.548, 6.299, 12.54], [7.721, 4.08, 11.622], [8.61, 7.623, 12.458], [5.211, 3.664, 13.152], [0.721, 1.024, 9.963], [2.73, 3.534, 12.641], [3.457, 1.497, 5.343], [0.304, 9.756, 21.769], [3.808, 1.982, 21.977], [0.266, 3.88, 12.68], [10.154, 0.353, 17.774], [5.485, 0.621, 19.451], [7.307, 0.51, 23.358], [4.228, 6.212, 18.591], [7.303, 9.756, 21.771], [6.069, 8.003, 16.166], [6.124, 1.651, 16.339], [1.97, 3.332, 20.232], [5.555, 6.917, 23.789], [7.456, 4.684, 19.701], [3.806, 0.508, 23.357], [5.598, 4.644, 14.789], [7.382, 10.137, 19.726], [2.373, 7.183, 18.323], [2.055, 8.347, 22.254], [9.056, 3.1, 22.273], [9.054, 4.474, 23.743], [2.057, 1.66, 23.793], [8.889, 7.313, 18.517], [5.556, 8.347, 22.253], [0.474, 9.897, 19.598], [10.363, 9.568, 16.303], [5.936, 2.277, 18.229], [5.606, 7.757, 18.172], [3.528, 4.414, 19.59], [3.731, 10.01, 19.701], [7.305, 5.766, 23.368], [3.805, 5.767, 23.368], [5.576, 8.621, 20.086], [9.055, 6.916, 23.789], [5.554, 9.721, 23.721], [1.897, 5.888, 19.764], [2.053, 4.474, 23.742], [5.556, 3.099, 22.274], [2.099, 8.543, 20.094], [3.77, 8.769, 18.069], [5.535, 3.638, 20.068], [0.305, 5.766, 23.367], [2.079, 4.382, 17.886], [3.803, 4.507, 21.788], [0.306, 0.51, 23.357], [2.086, 0.533, 19.45], [7.204, 3.739, 18.044], [9.129, 8.587, 20.079], [0.304, 4.508, 21.787], [5.555, 4.475, 23.742], [7.306, 4.508, 21.787], [10.219, 5.932, 17.658], [0.306, 1.985, 21.978], [9.058, 9.719, 23.722], [2.054, 6.916, 23.787], [3.937, 2.744, 18.213], [3.806, 7.23, 21.972], [0.304, 7.23, 21.97], [9.056, 8.346, 22.254], [7.054, 6.405, 18.671], [9.221, 5.782, 19.844], [2.057, 3.099, 22.274], [9.056, 1.659, 23.796], [7.305, 7.23, 21.971], [7.307, 1.984, 21.979], [10.413, 2.996, 18.109], [8.986, 3.256, 20.127], [0.369, 4.487, 19.433], [5.558, 1.659, 23.796], [2.056, 9.721, 23.722], [0.521, 8.492, 17.949], [9.347, 0.622, 20.131], [3.801, 9.755, 21.769], [7.592, 7.628, 13.747], [10.07, 4.898, 15.068], [7.72, 1.244, 18.449], [4.865, 7.909, 13.482], [7.399, 8.9, 18.218], [0.332, 6.185, 16.022], [9.347, 1.856, 18.819], [8.925, 4.19, 10.539], [1.756, 7.803, 13.788], [5.234, 6.376, 14.151], [4.112, 5.437, 11.457], [7.44, 4.706, 15.488], [1.684, 9.02, 12.511], [8.928, 7.86, 16.367], [4.175, 4.216, 15.997], [2.262, 2.155, 15.779], [7.542, 8.395, 15.372], [2.004, 6.525, 16.428], [0.403, 7.764, 14.961], [0.221, 9.291, 11.64], [6.545, 1.294, 13.79], [7.442, 1.274, 15.277], [8.209, 4.025, 13.166], [2.955, 3.319, 16.838]]}, "structure_after_r2SCAN": {"cell_angstrom": [10.5, 10.5, 29.0], "elements": "Si O O O O Si O Si O O O O O O O O Si O O O O Si Si O Si Si Si Si O O O O O O O O O Si O O O Si Si O O O Si O Si Si Si Si O O Si O O O O O O O Si Si O O Si Si O Si O O O O O O O Hf O O O O O O Hf Hf Hf Hf Hf Hf Hf O O Hf Hf Hf Hf Hf Hf Hf Hf Hf Hf O O O O O Hf O O O Hf O O Hf O O O O O O O O O O O O O Hf O O Hf O O O O O Hf O O O O O O O O Ge O Ge Ge O Ge O O O O O O O Ge O O Ge O Ge O Ge", "tags": "000001100110010111111111100010001000000110111110011101001001010011111110221112121112121112222121111112212212211121221112221222122211222211122112111111111111111111111111", "positions_angstrom": [[9.438, 1.567, 7.34], [3.667, 6.087, 7.499], [10.252, 8.343, 5.72], [7.912, 2.169, 7.493], [0.241, 3.894, 8.621], [2.384, 0.956, 14.515], [6.812, 5.38, 11.368], [0.986, 3.529, 7.248], [6.335, 0.138, 7.254], [5.366, 7.691, 11.722], [5.312, 0.692, 11.651], [3.45, 8.221, 9.023], [4.907, 9.695, 5.363], [1.39, 2.282, 10.714], [9.073, 8.654, 8.219], [1.424, 1.456, 13.286], [0.511, 5.416, 12.252], [5.925, 1.585, 9.154], [0.253, 8.205, 10.199], [5.776, 9.425, 13.72], [3.908, 0.75, 13.946], [5.492, 6.254, 10.982], [8.816, 3.981, 14.697], [9.682, 8.89, 12.807], [10.111, 4.93, 9.661], [6.342, 1.71, 7.61], [2.511, 9.424, 8.433], [1.383, 8.343, 5.923], [8.442, 10.061, 15.373], [2.467, 2.821, 7.37], [5.47, 8.047, 7.303], [5.261, 2.635, 6.794], [8.919, 2.369, 15.088], [9.355, 0.16, 6.559], [1.267, 4.969, 6.574], [10.402, 2.577, 6.484], [9.43, 6.233, 8.96], [3.481, 10.419, 5.774], [10.253, 1.352, 8.734], [10.343, 0.32, 11.101], [5.47, 6.498, 9.39], [2.72, 5.62, 6.253], [4.178, 3.906, 11.938], [0.798, 5.425, 10.656], [1.873, 10.424, 9.529], [4.474, 2.973, 10.662], [1.442, 2.718, 12.284], [7.583, 8.795, 5.974], [6.082, 9.27, 6.439], [5.72, 1.945, 10.687], [5.362, 0.435, 13.262], [9.339, 7.744, 9.532], [2.229, 6.995, 5.489], [7.068, 2.673, 11.19], [9.071, 9.065, 6.63], [2.196, 9.582, 5.204], [1.587, 10.177, 15.14], [1.453, 8.596, 7.529], [3.56, 4.339, 5.586], [8.304, 7.81, 10.845], [3.37, 10.364, 7.415], [1.727, 6.12, 13.05], [4.518, 7.212, 8.312], [3.714, 2.834, 6.273], [3.508, 8.092, 14.236], [9.64, 6.258, 12.503], [7.763, 4.064, 11.588], [8.756, 7.616, 12.436], [5.293, 3.611, 13.057], [0.734, 1.021, 9.948], [2.782, 3.529, 12.589], [3.457, 1.497, 5.343], [0.552, 9.528, 21.646], [4.057, 1.754, 21.854], [0.318, 3.834, 12.624], [10.388, 0.195, 17.682], [5.712, 0.411, 19.346], [7.556, 0.281, 23.234], [4.454, 6.0, 18.471], [7.551, 9.527, 21.647], [6.242, 7.911, 16.087], [6.29, 1.491, 16.251], [2.221, 3.126, 20.101], [5.803, 6.688, 23.665], [7.707, 4.481, 19.584], [4.055, 0.28, 23.233], [5.799, 4.573, 14.67], [7.625, 9.942, 19.616], [2.589, 6.967, 18.2], [2.304, 8.119, 22.13], [9.304, 2.872, 22.15], [9.302, 4.246, 23.619], [2.305, 1.431, 23.67], [9.103, 7.119, 18.403], [5.804, 8.118, 22.13], [0.715, 9.701, 19.487], [10.578, 9.428, 16.203], [6.162, 2.086, 18.156], [5.822, 7.546, 18.075], [3.768, 4.232, 19.483], [3.964, 9.785, 19.583], [7.553, 5.538, 23.244], [4.053, 5.538, 23.244], [5.801, 8.399, 19.97], [9.303, 6.687, 23.665], [5.802, 9.492, 23.597], [2.14, 5.702, 19.684], [2.302, 4.246, 23.619], [5.805, 2.87, 22.151], [2.335, 8.331, 19.973], [3.989, 8.546, 17.956], [5.782, 3.416, 19.95], [0.553, 5.537, 23.243], [2.296, 4.258, 17.79], [4.052, 4.278, 21.665], [0.555, 0.281, 23.233], [2.335, 0.323, 19.337], [7.471, 3.512, 17.949], [9.38, 8.379, 19.955], [0.553, 4.279, 21.663], [5.803, 4.246, 23.618], [7.554, 4.28, 21.664], [10.471, 5.807, 17.53], [0.554, 1.756, 21.854], [9.307, 9.491, 23.598], [2.302, 6.687, 23.663], [4.187, 2.642, 18.04], [4.054, 7.002, 21.848], [0.553, 7.001, 21.846], [9.304, 8.117, 22.13], [7.28, 6.193, 18.551], [9.458, 5.578, 19.711], [2.306, 2.87, 22.15], [9.305, 1.43, 23.672], [7.553, 7.001, 21.847], [7.556, 1.756, 21.856], [10.627, 2.83, 17.983], [9.234, 3.046, 20.014], [0.62, 4.288, 19.331], [5.807, 1.431, 23.672], [2.305, 9.493, 23.598], [0.788, 8.342, 17.812], [9.584, 0.423, 20.024], [4.049, 9.526, 21.645], [7.725, 7.626, 13.698], [10.215, 4.821, 14.959], [7.948, 1.039, 18.333], [5.045, 7.863, 13.439], [7.618, 8.7, 18.125], [0.568, 6.061, 15.895], [9.581, 1.66, 18.695], [8.993, 4.18, 10.547], [1.928, 7.743, 13.69], [5.446, 6.315, 14.056], [4.171, 5.432, 11.431], [7.601, 4.658, 15.505], [1.866, 8.943, 12.394], [9.121, 7.762, 16.278], [4.339, 4.139, 15.821], [2.397, 2.074, 15.691], [7.725, 8.342, 15.337], [2.247, 6.355, 16.271], [0.605, 7.672, 14.892], [0.37, 9.26, 11.591], [6.704, 1.253, 13.692], [7.61, 1.189, 15.174], [8.2, 4.028, 13.156], [3.166, 3.229, 16.703]]}, "run_times": ["melt and quench of 2 cells with the learned potential PET-MAD, 64 runs (168 atoms): 2,081 to 5,471 s each on 4 vCPUs (AMD EPYC, Intel Xeon).", "r²SCAN relaxation, 127 runs (168 atoms): 105 to 749 s each on 16 vCPUs (AMD EPYC, Intel Xeon).", "HSE06 single point, 4 runs (168 atoms): 431 to 1,491 s each on 16 vCPUs (AMD EPYC, Intel Xeon)."]}